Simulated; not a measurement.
{"formula": "Sm2SiO4Te", "space_group": "P2_1/c", "property": "effective masses", "method": {"name": "r²SCAN without spin–orbit coupling or phonons, as the bare bands' conductivity masses, averaged over each edge's carriers at 300 K", "program": "Our DFT code and BoltzTraP2 26.3.1", "known_error": "We have no test with 4f electrons in the core, and in our tests against HSE06 with spin–orbit coupling, r²SCAN's mean masses were 8% off for the electrons of 12 semiconductors and 13% off for the holes of nine, which were mostly too light."}, "notes": ["A carrier's mass is the harmonic mean over directions.", "The distance to the next band is the least at one k-point, among the states within 0.1 eV of the edge.", "Spin–orbit coupling on its heavy atoms can change the masses markedly.", "Real 4f levels, which are left out, can lie within the gap, and then take the place of a band edge.", "Values are capped at 50 mₑ. A heavier mass is only rough, and the interpolation's noise can make it far too light.", "Coordinates of k are in the reciprocal axes of the conventional cell.", "The remaining notes are on the crystal's structure and ground state.", "A real form can lie above another if it is made at high pressure or temperature. DFT can also misrank two forms, as r²SCAN puts rutile above anatase, and hcp Co above bcc.", "Sm is calculated as trivalent, with its 4f electrons held in the core, so their moment and levels are left out. Its PAW file is pslibrary's, regenerated with an added f projector that was set by agreement with VASP.", "Sm's empty 4f level may really lie below the conduction band, and narrow the gap.", "The gap in r²SCAN is usually too narrow, unless a real 4f level lies inside it.", "With spin–orbit coupling a gap in r²SCAN is usually too narrow, so it needn't be nearer the real one than the gap without.", "The ground state's values with spin–orbit coupling are our DFT code's without it, plus the changes that VASP finds in r²SCAN, since our DFT code can't add it with our PAW files that hold 4f electrons in the core."], "caution": "The crystal's structure or ground state is in some doubt; see the notes after the results.", "values": {"electron_mass_mₑ": 2.2, "electron_masses_by_direction_mₑ": {"along c": 1.5, "along b": 1.8, "normal to the bc plane": 8.6}, "electron_density_of_states_mass_mₑ": 2.5, "effective_density_of_conduction_states_at_300_K_per_cm3": 1e+20, "conduction_bottom_at": "zone-boundary point k = (0.5, 0, 0)", "distance_to_the_next_conduction_band_eV": 0.44, "hole_mass_mₑ": 0.75, "hole_masses_by_direction_mₑ": {"along c": 0.34, "along b": 0.94, "normal to the bc plane": "over 50"}, "hole_density_of_states_mass_mₑ": 1.7, "effective_density_of_valence_states_at_300_K_per_cm3": 5.6e+19, "valence_top_at": "zone-boundary point k = (0.5, 0, 0)", "distance_to_the_next_valence_band_eV": 0.2}, "structure": {"cell": {"a": 9.789, "b": 6.361, "c": 8.643, "beta": 95.06}, "sites": [["Sm", "4e", 0.1056, 0.1525, 0.1946], ["Sm", "4e", 0.3446, 0.6963, 0.3354], ["Si", "4e", 0.1242, 0.6911, 0.0563], ["O", "4e", 0.0217, 0.1935, 0.9226], ["O", "4e", 0.1241, 0.6343, 0.8736], ["O", "4e", 0.1561, 0.5089, 0.1837], ["O", "4e", 0.2476, 0.6367, 0.5905], ["Te", "4e", 0.4083, 0.2147, 0.3816]], "relaxed_in": "r²SCAN", "starting_structure": "a measured one from the Crystallography Open Database"}, "ground_state": {"method": "r²SCAN", "program": "our DFT code", "energy_above_hull_meV_per_atom": 7, "magnetic_order_without_4f_moments": "none"}, "notes_on_the_results": {"notes": ["Holes, whose edge lies at the zone-boundary point k = (0.5, 0, 0): 0.34 mₑ along c, 0.94 along b and 240 normal to the bc plane, with a harmonic mean of 0.75. Their density-of-states mass, with all bands and valleys, is 1.71 mₑ. At the edge's own wavevector, the next band lies 0.28 eV lower. Among the states within 0.1 eV of the edge, that vertical distance falls to about 0.20 eV.", "The remaining notes are on the crystal's structure and ground state.", "The crystal lies 7 meV per atom above another structure of this formula, a measured one (COD 1527015) in space group Pbcm.", "The ground state's band edges weren't searched for again with spin–orbit coupling, so its gap with that may be too wide."]}, "run_times": {"this_property": ["Our DFT code, r²SCAN single point with band energies, 6 runs (32 atoms, 18 k-points): from 15 s (bands at 33 k-points) to 1.9 min (bands at 320 k-points) on 16 vCPUs, summing to 5.8 min.", "BoltzTraP2, band interpolation and Boltzmann transport (32 atoms, 4 bands, 647 irreducible k-points): 12 s on 4 vCPUs (AMD EPYC).", "Together these used 93 vCPU-minutes."]}}